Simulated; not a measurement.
{"formula": "Ni2PtGe", "space_group": "Cmcm", "property": "electric field gradients and quadrupole couplings", "method": {"name": "r²SCAN", "program": "our DFT code", "known_error": "These runs use's own PAW data, which differ from the ground state's."}, "notes": ["The gradients are for atoms at rest. Vzz is the tensor's principal value of largest size. A coupling is the size of eQVzz/h, for the isotope's tabulated quadrupole moment Q (Stone, IAEA, INDC(NDS)-0833, 2021).", "Spin–orbit coupling is left out, which can move the gradients at and beside Pt. In our tests it moved some heavy elements' by next to nothing, and Bi's in Bi₂Se₃ by over half.", "We haven't compared a gradient at Pt with measurement, so the known error doesn't cover it."], "caution": "Some of these results are doubtful; see the notes after them.", "values": {"sites": {"Ni": {"Vzz_1e21_V_per_m2": -1.75, "asymmetry": 0.34, "isotope": "61Ni", "quadrupole_coupling_size_MHz": 6.84, "highest_NQR_line_MHz": 3.49}, "Pt": {"Vzz_1e21_V_per_m2": -2.26, "asymmetry": 0.42, "Vzz_axis": "along c"}, "Ge": {"Vzz_1e21_V_per_m2": 1.8, "asymmetry": 0.39, "isotope": "73Ge", "quadrupole_coupling_size_MHz": 8.54, "highest_NQR_line_MHz": 1.41}}}, "structure": {"cell": {"a": 3.615, "b": 8.421, "c": 6.763}, "sites": [["Ni", "8f", 0, 0.1369, 0.0571], ["Pt", "4c", 0, 0.4402, 0.25], ["Ge", "4c", 0, 0.7335, 0.25]], "relaxed_in": "r²SCAN", "starting_structure": "a calculated one from the Alexandria database"}, "ground_state": {"method": "r²SCAN", "program": "our DFT code", "energy_above_hull_meV_per_atom": 74, "magnetic_order": "none"}, "notes_on_the_results": {"notes": ["By Löwdin's projections in our DFT code, Pt's d orbitals hold 9.09 electrons, and dxy + dx²−y² − (dxz + dyz)/2 − dz² is −0.18, with z along the axis of Vzz. These counts move charge from anions to cations, so they compare only between sites with like neighbours, and to about 0.03 electron. A positive imbalance makes Vzz more positive, but uneven p orbitals, which aren't counted, often outweigh it.", "The gradient at Pt is what is left of large parts that cancel.", "The gradient at Ni is less sure than the known error says. In our repeats of gradients over 0.3 × 10²¹ V/m² that passed our other checks, our DFT code's and VASP's sizes differed by over a quarter at 17 of 48 sites of Ni, against 4% of the sites of most other elements.", "At Ni and Ge, a coarser mesh of k-points may change the gradient by up to a quarter, or by 0.04 × 10²¹ V/m² where it is small.", "The remaining notes are on the crystal's structure and ground state.", "Another structure of this formula, one from Alexandria in space group P4/mmm, lies 57 meV per atom below the crystal."]}, "run_times": {"this_property": ["Our DFT code, r²SCAN single point with electric field gradients (8 atoms, 3,840 k-points): 1.8 min on 4 vCPUs (Intel Xeon).", "Our DFT code, r²SCAN single point with electric field gradients on a coarser k-mesh as a check (8 atoms, 1,920 k-points): 44 s on 4 vCPUs (Intel Xeon).", "Our DFT code, r²SCAN single point (8 atoms, 864 k-points): 22 s on 4 vCPUs (AMD EPYC).", "Together these used 12 vCPU-minutes."]}}